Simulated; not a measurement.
{"formula": "Ni3RhIr2", "space_group": "Fddd", "property": "electric field gradients and quadrupole couplings", "method": {"name": "r²SCAN", "program": "our DFT code", "known_error": "These runs use our DFT code's usual PAW data, as the ground state did."}, "notes": ["The gradients are for atoms at rest. Vzz is the tensor's principal value of largest size. A coupling is the size of eQVzz/h, for the isotope's tabulated quadrupole moment Q (Stone, IAEA, INDC(NDS)-0833, 2021). A site's number counts its element's sites in the structure's order.", "Spin–orbit coupling is left out, which can move the gradients at and beside Ir. In our tests it moved some heavy elements' by next to nothing, and Bi's in Bi₂Se₃ by over half.", "The gradients are those of the magnetic state, whose order, uneven filling of the orbitals or slight distortion can give a site a gradient or an asymmetry that the structure's symmetry forbids. Where it makes a site's atoms differ, the largest is given. An NQR line leaves out the hyperfine field of that order, which would split it."], "caution": "Some of these results are doubtful; see the notes after them.", "structure": {"origin_choice": 2, "cell": {"a": 5.131, "b": 7.477, "c": 15.393}, "sites": [["Ni", "8a", 0.125, 0.125, 0.125], ["Ni", "16g", 0.125, 0.125, 0.4576], ["Rh", "8b", 0.125, 0.125, 0.625], ["Ir", "16g", 0.125, 0.125, 0.2902]], "relaxed_in": "r²SCAN", "starting_structure": "a calculated one from the Alexandria database"}, "values": {"sites": {"Ni1": {"Vzz_1e21_V_per_m2": 1.1, "asymmetry": 0.45, "isotope": "61Ni", "quadrupole_coupling_size_MHz": 4.31, "highest_NQR_line_MHz": 2.23}, "Ni2": {"Vzz_1e21_V_per_m2": -0.81, "asymmetry": 0.99, "isotope": "61Ni", "quadrupole_coupling_size_MHz": 3.19, "highest_NQR_line_MHz": 1.83}, "Rh": {"Vzz_1e21_V_per_m2": -0.42, "asymmetry": 0.16}, "Ir": {"Vzz_1e21_V_per_m2": -0.63, "asymmetry": 0.97, "isotope": "191Ir", "quadrupole_coupling_size_MHz": 12.4, "highest_NQR_line_MHz": 7.1}}}, "ground_state": {"method": "r²SCAN", "program": "our DFT code", "energy_above_hull_meV_per_atom": 11, "magnetic_order": "ferromagnetic", "kind_of_order_is_decided_in_this_method": false}, "notes_on_the_results": {"notes": ["By Löwdin's projections in our DFT code, Ir's d orbitals hold 7.92 electrons, and dxy + dx²−y² − (dxz + dyz)/2 − dz² is +0.08, with z along the axis of Vzz. These counts move charge from anions to cations, so they compare only between sites with like neighbours, and to about 0.03 electron. A positive imbalance makes Vzz more positive, but uneven p orbitals, which aren't counted, often outweigh it.", "The gradient at Ir is less sure than the known error says.", "The gradient at Ni1 and Ni2 is less sure than the known error says. In our repeats of gradients over 0.3 × 10²¹ V/m² that passed our other checks, our DFT code's and VASP's sizes differed by over a quarter at 17 of 48 sites of Ni, against 4% of the sites of most other elements.", "At Ni1, Ni2 and Rh, a coarser mesh of k-points may change the gradient by up to a quarter, or by 0.04 × 10²¹ V/m² where it is small.", "Where the asymmetry is near 1, Vzz's sign and axis say little.", "The remaining notes are on the crystal's structure and ground state.", "The magnetic order is undecided, since the lowest states are too close to rank with confidence. DFT often gives a metal weak moments that the real one lacks, so this one's may not be real."]}, "run_times": {"this_property": ["Our DFT code, r²SCAN single point with electric field gradients (12 atoms, 1,296 k-points, spin-polarised): 1.9 min on 16 vCPUs (Intel Xeon).", "Our DFT code, r²SCAN single point with electric field gradients on a coarser k-mesh as a check (12 atoms, 720 k-points, spin-polarised): 58 s on 16 vCPUs (Intel Xeon).", "Our DFT code, r²SCAN single point (12 atoms, 720 k-points, spin-polarised): 1.9 min on 16 vCPUs (AMD EPYC).", "Together these used 77 vCPU-minutes."]}}